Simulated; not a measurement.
{"formula": "Ba2Au4Sn3Bi", "space_group": "P-4m2", "property": "plasma frequency and Fermi velocity", "method": {"name": "r²SCAN", "program": "The DFT code and BoltzTraP2 26.3.1", "known_error": "In our tests on 28 metals, its plasma frequencies missed the measured ones by 13% in the median and were mostly too high, most of all in the magnets Fe and FeSn, at 1.7 and 2.6 times the measured."}, "notes": ["BoltzTraP2 interpolated the bands from 1260 irreducible k-points. The sums over the Fermi surface are at 300 K, without spin–orbit coupling. The plasma frequency is Drude's, unscreened. All electrons are taken to have one mean free path λ, which isn't calculated. Correlations that make electrons heavier are left out."], "values": {"plasma_frequency_eV": 4.23, "rms_fermi_velocity_1e5_m_per_s": 6.64, "resistivity_times_mean_free_path_1e-16_ohm_m2": 19.7, "lowest_plasma_frequency_eV": 2.79, "highest_plasma_frequency_eV": 4.79, "resistivity_times_mean_free_path_along_best_axis_1e-16_ohm_m2": 15.5, "resistivity_times_mean_free_path_along_worst_axis_1e-16_ohm_m2": 42.5}, "structure": {"cell": {"a": 4.898, "c": 11.276}, "sites": [["Ba", "2g", 0, 0.5, 0.239], ["Au", "1a", 0, 0, 0], ["Au", "1b", 0.5, 0.5, 0], ["Au", "2g", 0, 0.5, 0.6386], ["Sn", "1c", 0.5, 0.5, 0.5], ["Sn", "2g", 0, 0.5, 0.8796], ["Bi", "1d", 0, 0, 0.5]], "relaxed_in": "r²SCAN", "starting_structure": "a calculated one from the Alexandria database"}, "ground_state": {"method": "r²SCAN", "program": "dft", "energy_above_hull_meV_per_atom": 12, "magnetic_order": "none"}, "notes_on_the_results": {"notes": ["The plasma frequency is 4.79 eV in the ab plane and 2.79 along c, with a root mean square of 4.23. On their own k-mesh, these sums have 0.42 states per eV and atom at the Fermi level.", "The resistivity times λ is 15.5 × 10⁻¹⁶ Ω m² in the ab plane and 42.5 along c, with a harmonic mean of 19.7."]}, "run_times": {"this_property": ["r²SCAN single point with band energies (10 atoms, 192 k-points, bands at 40 k-points): 34 s on 4 vCPUs (AMD EPYC).", "r²SCAN single point with band energies, 8 runs (10 atoms, 192 k-points): from 16 s (bands at 90 k-points) to 77 s (bands at 1,260 k-points) on 16 vCPUs (AMD EPYC), summing to 5.5 min.", "BoltzTraP2, band interpolation and Boltzmann transport, 5 runs (10 atoms, 5 bands): from 4 s (40 irreducible k-points) to 19 s (1,260 irreducible k-points) on 4 vCPUs (AMD EPYC), summing to 45 s.", "Together these used 94 vCPU-minutes."]}}